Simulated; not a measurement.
{"formula": "CsPbCoCl5", "space_group": "C2/c", "property": "refractive index and optical absorption", "method": {"name": "r²SCAN+U+rVV10 by independent particles, moved to HSE06's gap, without excitons, local fields, phonons or spin–orbit coupling", "program": "dft", "known_error": "We have no test on magnets, and in our tests on 54 other crystals with direct gaps over 1.2 eV, it missed the refractive index measured below the gap by 3% on average."}, "notes": ["In a magnet one shift for all transitions is crude, and those within an ion's own shell, which colour many such crystals, are missing. If p, d or f levels of Pb form a band edge, spin–orbit coupling mixes them, which can brighten a weak or forbidden transition, though not one that parity forbids, and can shrink the spread between polarisations.", "Spin–orbit coupling, which is left out, narrows the band gap by an estimated 0.17 eV, and may move the onsets by as much.", "The onsets share the error of HSE06's gap. In our tests on 44 magnetic insulators of 3d metals, HSE06 missed the measured gap, mostly an edge of absorption, by 0.7 eV on average, and was usually too wide.", "Coordinates of k are in the reciprocal axes of the conventional cell.", "The remaining notes are on the crystal's structure and ground state.", "In our tests on five chlorides and bromides, the gap in r²SCAN with a U was up to 1.5 eV too narrow.", "With spin–orbit coupling a gap in r²SCAN+U+rVV10 is usually too narrow, so it needn't be nearer the real one than the gap without.", "r²SCAN+U+rVV10 can choose the wrong magnetic order, or give one to a crystal that really has none."], "structure": {"cell": {"a": 9.234, "b": 12.662, "c": 9.849, "beta": 114.88}, "sites": [["Cs", "4e", 0, 0.3578, 0.25], ["Pb", "4a", 0, 0, 0], ["Co", "4e", 0, 0.6895, 0.25], ["Cl", "4e", 0, 0.0979, 0.25], ["Cl", "8f", 0.1113, 0.2109, 0.6258], ["Cl", "8f", 0.1791, 0.414, 0.9371]], "relaxed_in": "r²SCAN+U+rVV10 (U = 2.3 eV on Co)", "starting_structure": "a calculated one from the Alexandria database"}, "values": {"refractive_index_at_long_wavelengths": 1.77, "electronic_permittivity": 3.14, "refractive_index_at_589_nm": 1.81, "refractive_index_at_589_nm_by_polarisation": {"nearly perpendicular to the bc plane": 1.79, "at 7° from c": 1.82, "along b": 1.83}, "birefringence_at_long_wavelengths": 0.038, "birefringence_at_589_nm": 0.04, "abbe_number": 26, "onset_of_direct_absorption_at_1_per_μm_eV": 4.09, "onset_above_band_gap_eV": 0.1, "onset_of_direct_absorption_at_10_per_μm_eV": 5.37, "direct_absorption_at_589_nm_per_μm": 0, "efficiency_of_an_ideal_solar_cell_0.5_μm_thick_by_direct_absorption_percent": 0.0}, "ground_state": {"method": "r²SCAN+U+rVV10", "program": "dft", "energy_above_hull_meV_per_atom": 84, "magnetic_order": "antiferromagnetic"}, "notes_on_the_results": {"notes": ["Every transition is moved up by 0.85 eV, which makes the least direct gap 3.99 eV, as in HSE06. That is also its band gap.", "The transition across r²SCAN+U+rVV10's least direct gap, at the zone-boundary point k = (0, 1, 0), is weak: its Kane energy 2|p|²/m is 0.03 eV, as a mean over polarisations. The first transition at that point whose mean Kane energy is 1 eV or more lies 1.30 eV higher.", "Some polarisation reaches 1 per μm at 4.07 eV, and at 4.17 eV all of them do, a spread of 0.09 eV. The first polarisation lies nearly perpendicular to the bc plane and the last along c, 82° apart.", "Up to 11 eV, the mean ε₂, smoothed by 0.1 eV, has peaks of 0.66 at 4.4 eV, 3.3 at 5.9 eV, 3.6 at 6.7 eV and 2.7 at 7.9 eV."]}, "run_times": {"this_property": ["HSE06 single point with band energies (16 atoms, 18 k-points, bands at 4 k-points, spin-polarised): 98 s on 16 vCPUs (Intel Xeon).", "r²SCAN+U+rVV10 single point with independent-particle optics (16 atoms, 84 k-points, 175 bands, k·p interpolation between the k-points, spin-polarised): 2.4 min on 16 vCPUs (Intel Xeon).", "r²SCAN+U+rVV10 single point with independent-particle optics (16 atoms, 84 k-points, 1 k-point for the optics, 47 empty bands, spin-polarised): 2.9 min on 16 vCPUs (Intel Xeon).", "Together these used 1.9 vCPU-hours."]}}